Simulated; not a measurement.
{"formula": "Ca2Rh3AlSi4", "space_group": "P-4m2", "property": "relaxed structure and formation energy", "method": {"name": "r²SCAN", "program": "dft", "known_error": "On alloys and other crystals with few anions or none in our tests, it missed measured formation enthalpies by 0.05 eV per atom and volumes by 1.5% on average. Its competing phases and elements may have used any of our builds. Put on one zero, their energies agreed within 0.13 meV per atom in nine of ten, but about one magnetic run in fifty ended in another state."}, "notes": ["A learned potential took the relaxation's first steps, and DFT finished it. No distortion of lower symmetry was looked for, except any that an order of spins or orbitals brings, so the crystal may be unstable against one.", "The hull is built from a list of measured and predicted phases of these elements, in the same method. Most of those were relaxed by a learned potential and then loosely by DFT, which in a few left the potential's cell as it was.", "In our tests the cohesive energies of 22 transition metals missed by 0.4 eV per atom on average, and a compound carries its elements' errors in proportion.", "The states at the Fermi level are averaged over about 0.1 eV.", "A label such as Rh1 counts that element's sites, in the structure's order.", "The formation energy is relative to fcc Ca, fcc Rh, fcc Al and diamond Si.", "Our list of phases has no other structure of this formula, so none was compared."], "values": {"formation_energy_eV_per_atom": -0.795, "energy_above_hull_meV_per_atom": 92, "cohesive_energy_eV_per_atom": 5.07, "band_gap_eV": 0.0, "states_at_fermi_level_per_eV_per_atom": 0.5, "unenhanced_sommerfeld_coefficient_mJ_per_K2_per_mol_of_atoms": 1.19, "density_g_per_cm3": 5.18, "volume_Å3_per_atom": 16.94, "magnetic_order": "none", "dimensions_of_bonding": 3, "is_polar": false, "nearest_neighbours_Å": {"Rh–Si": 2.39, "Al–Si": 2.51, "Ca–Si": 3.08}, "neighbours": {"Ca": "8 Si (4 at 3.08 and 4 at 3.26 Å), 6 Rh (4 at 3.12 and 2 at 3.33 Å) and 2 Al at 3.33 Å", "Rh1": "4 Si at 2.51 Å, 4 Al at 2.85 Å and 4 Ca at 3.33 Å", "Rh2": "5 Si (4 at 2.39 and 1 at 2.44 Å) and 4 Ca at 3.12 Å", "Al": "4 Si at 2.51 Å, 4 Rh at 2.85 Å and 4 Ca at 3.33 Å", "Si1 and Si2": "4 Rh at 2.39 Å, 4 Si at 2.85 Å and 4 Ca at 3.26 Å", "Si3": "3 Rh (1 at 2.44 and 2 at 2.51 Å), 2 Al at 2.51 Å and 4 Ca at 3.08 Å"}, "shortest_distances_of_other_pairs_Å": {"Rh–Rh": 3.84}, "lowest_mixture_of_other_formulas": [{"formula": "CaRhSi2", "space_group": "P2_1/m", "share_of_atoms": 0.8, "formation_energy_eV_per_atom": -0.817, "structure_is_from": "Alexandria"}, {"formula": "RhAl", "space_group": "Pm-3m", "share_of_atoms": 0.2, "formation_energy_eV_per_atom": -1.167, "structure_is_from": "the Materials Project"}], "energy_above_that_mixture_meV_per_atom": 92}, "structure": {"cell": {"a": 4.031, "c": 10.427}, "sites": [["Ca", "2g", 0, 0.5, 0.2544], ["Rh", "1a", 0, 0, 0], ["Rh", "2g", 0, 0.5, 0.6231], ["Al", "1b", 0.5, 0.5, 0], ["Si", "1c", 0.5, 0.5, 0.5], ["Si", "1d", 0, 0, 0.5], ["Si", "2g", 0, 0.5, 0.8572]], "relaxed_in": "r²SCAN", "before_relaxation": {"source": "a calculated one from the Alexandria database", "space_group": "P-4m2", "cell": {"a": 4.066, "c": 10.44}, "sites": [["Ca", "2g", 0, 0.5, 0.2543], ["Rh", "1a", 0, 0, 0], ["Rh", "2g", 0, 0.5, 0.6228], ["Al", "1b", 0.5, 0.5, 0], ["Si", "1c", 0.5, 0.5, 0.5], ["Si", "1d", 0, 0, 0.5], ["Si", "2g", 0, 0.5, 0.8575]]}}, "notes_on_the_results": {"notes": ["No lower state came from starting with parallel or opposed spins."]}, "run_times": {"relaxation_and_ground_state": ["The learned potential PET-MAD, first guess at the structure, which DFT may not use (10 atoms): 17 s on 4 vCPUs (AMD EPYC).", "r²SCAN single point, 11 runs: from 9 s (10 atoms, 196 k-points, light settings) to 95 s (20 atoms, 98 k-points, spin-polarised, light settings) on 4 vCPUs, summing to 6.2 min.", "r²SCAN single point (20 atoms, 108 k-points, spin-polarised, light settings): 20 s on 16 vCPUs (AMD EPYC).", "r²SCAN relaxation, 2 runs (10 atoms, 5 steps): 13 s (256 k-points) and 16 s (576 k-points) on 16 vCPUs (AMD EPYC).", "r²SCAN single point with band energies (10 atoms, 256 k-points, bands at 148 k-points): 13 s on 16 vCPUs (AMD EPYC).", "Together these used 42 vCPU-minutes."]}}